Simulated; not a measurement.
{"formula": "Sr3Fe2VO9", "space_group": "P-3m1", "property": "electric field gradients and quadrupole couplings", "method": {"name": "r²SCAN+U (U = 2.5 eV on Fe and 1 eV on V)", "program": "dft", "known_error": "In our tests on 74 crystals, none a known magnet or with a U, 83 quadrupole couplings lay typically 10% from the measured ones, but small ones can be far off, and in four salts with nearly degenerate d orbitals Fe's Mössbauer splittings were mostly 1.6 to 3 times too large."}, "notes": ["The gradients are for atoms at rest. Vzz is the tensor's principal value of largest size. A coupling is the size of eQVzz/h, for the isotope's tabulated quadrupole moment Q (Stone, IAEA, INDC(NDS)-0833, 2021). A site's number counts its element's sites in the structure's order.", "The remaining notes are on the crystal's structure and ground state.", "r²SCAN+U can choose the wrong magnetic order, or give one to a crystal that really has none."], "caution": "Some of these results are doubtful; see the notes after them.", "structure": {"cell": {"a": 5.469, "c": 6.717}, "sites": [["Sr", "1a", 0, 0, 0], ["Sr", "2d", "1/3", "2/3", 0.3312], ["Fe", "2d", "1/3", "2/3", 0.8363], ["V", "1b", 0, 0, 0.5], ["O", "3e", 0.5, 0, 0], ["O", "6i", 0.1624, 0.8376, 0.6606]], "relaxed_in": "r²SCAN+U (U = 2.5 eV on Fe and 1 eV on V)", "starting_structure": "a calculated one from the Alexandria database"}, "values": {"sites": {"Sr1": {"Vzz_1e21_V_per_m2": 3.17, "asymmetry": 0.29, "isotope": "87Sr", "quadrupole_coupling_size_MHz": 23.4, "highest_NQR_line_MHz": 3.87}, "Sr2": {"Vzz_1e21_V_per_m2": -1.02, "asymmetry": 0.52, "isotope": "87Sr", "quadrupole_coupling_size_MHz": 7.53, "highest_NQR_line_MHz": 1.23}, "Fe": {"Vzz_1e21_V_per_m2": -1.39, "asymmetry": 0.46}, "V": {"Vzz_1e21_V_per_m2": 0.6, "asymmetry": 0.11, "Vzz_axis": "towards a neighbouring O", "isotope": "51V", "quadrupole_coupling_size_MHz": 0.758, "highest_NQR_line_MHz": 0.162}, "O1": {"Vzz_1e21_V_per_m2": 12.5, "asymmetry": 0.0, "isotope": "17O", "quadrupole_coupling_size_MHz": 7.71, "highest_NQR_line_MHz": 2.31}, "O2": {"Vzz_1e21_V_per_m2": 6.56, "asymmetry": 0.0, "isotope": "17O", "quadrupole_coupling_size_MHz": 4.06, "highest_NQR_line_MHz": 1.22}}}, "ground_state": {"method": "r²SCAN+U", "program": "dft", "energy_above_hull_meV_per_atom": 53, "magnetic_order": "antiferromagnetic"}, "notes_on_the_results": {"notes": ["By Löwdin's projections, V's d orbitals hold 3.14 electrons, and dxy + dx²−y² − (dxz + dyz)/2 − dz² is −0.01, with z along the axis of Vzz. These counts move charge from anions to cations, so they compare only between sites with like neighbours, and to about 0.03 electron. A positive imbalance makes Vzz more positive, but uneven p orbitals, which aren't counted, often outweigh it.", "At Sr1, Sr2, Fe, O1 and O2, a coarser mesh of k-points may change the gradient by up to a quarter, or by 0.04 × 10²¹ V/m² where it is small.", "The gradients are those of the magnetic state, whose order, uneven filling of the orbitals or slight distortion can give a site a gradient or an asymmetry that the structure's symmetry forbids. Where it makes a site's atoms differ, the largest is given. Vzz runs from +1.16 to +3.17 at Sr1, from −1.02 to +0.62 at Sr2, from −1.39 to −1.15 at Fe, from +6.6 to +12.5 at O1 and from +4.09 to +6.56 at O2. An NQR line leaves out the hyperfine field of that order, which would split it.", "The remaining notes are on the crystal's structure and ground state.", "In its magnetic order, a distortion strains the crystal by up to 0.8% and shifts atoms by up to 0.06 Å, which is averaged out in the structure that is given.", "The electrons with a U may settle in several states, and this is the lowest that a search found in this cell.", "The crystal comes out as a metal with its U, which suits insulators: a U favours moments, and an order of charges or orbitals that would open a gap can be missed."]}, "run_times": {"this_property": ["r²SCAN+U single point with electric field gradients, 2 runs (60 atoms, spin-polarised): 4.4 min (108 k-points) and 8.0 min (180 k-points) on 16 vCPUs (AMD EPYC).", "r²SCAN+U single point (60 atoms, 288 k-points, spin-polarised): 8.7 min on 32 vCPUs (AMD EPYC).", "Together these used 8.0 vCPU-hours."]}}